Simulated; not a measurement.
{"formula": "Na3Li3MgCl8", "space_group": "R-3m", "property": "orbital make-up of the electronic states", "method": {"name": "r²SCAN, with Löwdin's projections of the states", "program": "our DFT code", "known_error": "In our tests on 61 crystals, our DFT code and VASP agreed within 0.05 eV on a centre and 1 point on a share nine times in ten, but another choice of orbitals often changes a share by 10 to 60% of itself, and typically moves a centre by 0.1 eV, or by 0.3 for an early metal's d and 0.7 for a metal's p."}, "notes": ["Our DFT code projects the states on free atoms' orbitals, made orthogonal by Löwdin's method, and our own script averages over energy, so counts and shares are approximate.", "A shell's centre is the mean energy of the middle 80% of its filled states, over all its element's atoms, and its marks are the means around their 10% and 90% points. Its count includes its share of the bonds, so a formally empty shell has one too.", "Energies are from the valence-band top, and states are counted down to −17 eV. A shell may have gaps between its marks, so its centre is a mean and needn't be a level. Weight in a distant band can pull a mark far out, and the centre too.", "The shares of the highest filled and the lowest empty state are means over any states that are degenerate with them. Those within 0.3 eV can differ, since a flatter band nearby can outweigh that state.", "The remaining notes are on the crystal's structure and ground state.", "The gap of a halide in r²SCAN is typically 25 to 35% too narrow, by our tests."], "caution": "Some of these results are doubtful; see the notes after them.", "values": {"filled_shells": {"Cl 3p": {"electrons_per_atom": 5.8, "centre_eV": -1.07, "lower_mark_eV": -2.2, "upper_mark_eV": -0.3}}, "shares_within_0.3_eV_of_the_valence_band_top_percent": {"Cl 3p": 99, "the rest": 1}, "shares_within_0.3_eV_of_the_conduction_band_bottom_percent": {"Cl 3p": 4, "the rest": 96}, "shares_of_the_highest_filled_state_percent": {"Cl 3p": 99, "the rest": 1}, "shares_of_the_lowest_empty_state_percent": {"Cl 3p": 2, "the rest": 98}}, "structure": {"cell": {"a": 7.467, "c": 19.074}, "sites": [["Na", "9d", 0.5, 0, 0.5], ["Li", "9e", 0.5, 0, 0], ["Mg", "3a", 0, 0, 0], ["Cl", "6c", 0, 0, 0.2571], ["Cl", "18h", 0.1612, 0.8388, 0.0736]], "relaxed_in": "r²SCAN", "starting_structure": "a calculated one from the Alexandria database"}, "ground_state": {"method": "r²SCAN", "program": "our DFT code", "energy_above_hull_meV_per_atom": 8, "magnetic_order": "none"}, "notes_on_the_results": {"notes": ["The rest of the states lies in shells that aren't named, such as most elements' outer s, or in no orbital, as between the atoms. At the conduction-band bottom it is so large that the named shells are a poor description. Most metals' empty p shells aren't projected on, so their neighbours' counts and shares take in part of that weight."]}, "run_times": {"this_property": ["Our DFT code, r²SCAN single point with density of states (15 atoms, 4×4×4 k-mesh, 9×9×9 k-mesh for the density of states): 11 s on 16 vCPUs (Intel Xeon)."]}}